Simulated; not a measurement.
{"subject": "A step of wet etching: the Ge–Si bond of Ge(SiH₃)₂(OH)–SiH₃, attacked in water by F⁻, with 3 further water molecules", "context": "The cluster is a free molecule that stands for one site of SiGe, with no lattice to hold it. The etchant is met in ammonium fluoride and buffered HF. Clusters and etchants are crossed systematically, so this needn't be a workable etch, and one step's rate isn't a film's etch rate.", "cluster_smiles": "[OH][Ge:1]([SiH3])([SiH3])[SiH3:2]", "etchant_smiles": "[F-:3]", "numbered_atoms": "1 is the centre, 2 leaves it, and 3 or an atom like it attacks. Protons on N, O, S and halogens are free to move, so the names are of the starting forms.", "total_charge": -1, "method": {"search": "A learned potential (OrbMol-v2), with a correction for the solvent that we fitted to DFT, searched at random for the complexes, intermediates and saddles, with protons passing directly or by way of the other molecules. It kept only paths on which the named etchant breaks the named bond, though a water may bind the centre too, and which leave the cluster's other bonds whole. So an attack by another of the molecules, on another bond or on a capping group may be faster. Most of that search ran on a quicker network that we taught to copy the potential, which then refined the lowest. All structures are closed shells, so no path by way of radicals, or of the solid's own electrons and holes, was searched.", "structures_and_vibrations": "B3LYP-D4 in PySCF, in a C-PCM continuum of water with SMD's radii (but at least 2 Å for metals), then converged the lowest candidates, followed each saddle downhill to both its ends by relaxations in short steps, and gave the vibrations, by differences of its forces. Its basis is def2-SVP on H to F, and def2-TZVP on heavier atoms without the main groups' f functions, with diffuse functions on N, chalcogens and halogens. Every structure, vibration and energy here is from DFT or beyond. ", "energies": "Final energies are single points by PySCF, in the def2-TZVPD basis with density fitting, in SMD's continuum of water at 25 °C, with SMD18's radii for Br and I and at least 2 Å for each metal. Elements past Kr have def2's scalar-relativistic core potentials, and there is no other relativity, no spin–orbit coupling and no counterpoise correction. The second continuum is C-PCM, with 1.2 times the van der Waals radii (1.32 Å for H, and at least 2.4 Å for metals) and no surface tensions. The values in a vacuum are on the same structures. There most ions with two or more negative charges don't bind their last electrons, which only the basis holds in. CCSD(T) is a composite estimate of its basis limit in a vacuum, with ωB97M-V's solvation energy added: Hartree–Fock in quadruple zeta, MP2's correlation extrapolated from triple and quadruple zeta (both by PySCF), and Psi4's DLPNO-CCSD(T) less its local MP2 in triple zeta, with its normal cut-offs, but for a tight one on pairs and looser ones on triples. The bases are jun-cc-pV(n+d)Z for H, B to F and Al to Cl, cc-pwCVnZ for the d block, and aug-cc-pwCVnZ less its highest diffuse shell for the heavier p block, with core potentials from Cu on. The d block's outer cores and the heavier p block's d shells are correlated, and other cores are frozen. On 14 small reactions of ours, the local approximation was 0.014 eV (0.6% of their mean size) from canonical CCSD(T) on average, and at most 0.04 eV (3%), and bound every complex a little too weakly.", "charges_and_bond_orders": "Charges, Wiberg's bond orders (both in intrinsic atomic orbitals) and frontier levels are ωB97M-V's in SMD. Atoms are numbered by their lines in that point's own structure, and angles are in degrees.", "free_energies": "A free energy adds to each method's energy the zero-point and thermal terms of a rigid rotor and harmonic oscillator, with Grimme's free-rotor entropy for soft modes, at 1 mol/L. Each state is the lowest arrangement that was found for it, with no symmetry number or entropy of conformers, so values are for one bond. Changes of conformer and of hydrogen bonds, the moves of protons away from an intermediate's centre or within the reactants' and products' complexes, and a metal's uptake of water are all taken to be fast.", "barriers_and_rates": "The barrier is the largest rise in free energy along the path, from the separate reactants, their complex, or any intermediate that is reached before that rise's top. B3LYP-D4, with estimated thermal terms, judges which minima off the path are so reached. But where such a minimum seemed deep enough to raise the barrier, and its way in lay within about 30 kJ/mol of that top, ωB97M-V at 25 °C settles it for all methods. Every method's barrier is along the path that is lowest by ωB97M-V, which needn't be its own lowest. Rates are Eyring's, with no tunnelling or recrossing. The continuum is that of pure water at 25 °C at every temperature, which is a rough stand-in for a hot or concentrated bath, and its own entropy is counted in the energy. Bringing molecules together costs a gas's entropy here, so a barrier from the separate reactants probably grows too fast with temperature, by roughly 15 kJ/mol in 100 K, and these rates give no reliable activation energy."}, "known_errors": "These calculations missed their check against measurements, in every method. On 31 measured rates of molecules in water, ωB97M-V's barriers are 13 kJ/mol (17%) off on average, which is over a hundredfold in rate. It orders 49 of 53 clearly different pairs of molecules' rates rightly, but its differences are about as far off as the measured ones are large. Against 19 etch rates of Si, Ge and their compounds, each taken as one site's barrier, it's 27 kJ/mol (30%) off, and orders only 16 of 21 clear pairs rightly, so it doesn't predict selectivities. Its 22 activation energies are 30 kJ/mol (51%) too low on average. No molecule tested an oxidation, fluoride's attack on Si, or any bond of Si or Ge but Si–O, and nothing tested HfO₂, ZrO₂, a low-k film or any III–V compound but AlN. For bonds of Ge, ωB97M-V rightly makes SiGe slower than Si in TMAH, but with a barrier 40 kJ/mol (46%) too high. That of Ge in H₂O₂ is 57 (83%) too high, which wrongly makes it slower than Si there, though it really etches far faster. In our own tests, three new searches in place of the one, with an earlier and less thorough way of following them up, moved 102 barriers by 4 kJ/mol (6%) on average, 13 of them by over 10, and by at most 26. Converging and vibrating the structures again in a triple-zeta basis on every atom moved 21 smaller cases' barriers by 1.2 kJ/mol (1.4%) on average, and by at most 4. The forces leave out the grid's response. Adding it, on a finer grid, moved 34 structures' free energies by 0.3 kJ/mol on average (0.4% of a typical barrier), and by at most 3.", "separate_reactants": {"about": "The zero of every level is the cluster alone at 1 mol/L, and the etchant together with its waters at 1 mol/L, each in the continuum.", "cluster": {"centre": "Ge2", "centre's_charge": 0.33, "centre's_neighbours": [{"atoms": "Ge2–Si5", "group": "SiH₃, which leaves", "length_ang": 2.404, "bond_order": 0.96, "charge": 0.42}, {"atoms": "Ge2–O1", "group": "OH", "length_ang": 1.852, "bond_order": 0.73, "charge": -0.89, "hydrogen_bonds_accepted": 0, "angle_from_the_leaving_atom": 107}, {"atoms": "Ge2–Si3", "group": "SiH₃", "length_ang": 2.396, "bond_order": 0.97, "charge": 0.44, "angle_from_the_leaving_atom": 113}, {"atoms": "Ge2–Si4", "group": "SiH₃", "length_ang": 2.404, "bond_order": 0.96, "charge": 0.42, "angle_from_the_leaving_atom": 113}], "highest_filled_eV": -9.252, "lowest_empty_eV": 0.746}, "etchant_with_its_waters": {"molecules": "F⁻ + 3 H₂O", "highest_filled_eV": -11.043, "imaginary_modes_counted_as_real_per_cm": ["44i"]}}, "mechanism": "associative: the centre takes a new group, and the bond breaks afterwards", "lowest_path_found": [{"point": "the reactants' complex", "molecules": "GeSi₃H₁₀O + F⁻ + 3 H₂O", "free_energy_at_25_C_kJ_per_mol": {"ωB97M-V": 23.3, "PBE0-D3(BJ)": 20.4, "r²SCAN-D4": 17.5, "LC-ωPBE-D3(BJ)": 25.3, "ωB97M-V in C-PCM": 23.1}, "energy_without_thermal_terms_by_ωB97M-V_kJ_per_mol": -42.3, "centre": "Ge2", "centre's_charge": 0.32, "centre's_neighbours": [{"atoms": "Ge2–Si5", "group": "SiH₃, which leaves", "length_ang": 2.405, "bond_order": 0.96, "charge": 0.41}, {"atoms": "Ge2–O1", "group": "OH", "length_ang": 1.838, "bond_order": 0.75, "charge": -0.88, "hydrogen_bonds_accepted": 1, "angle_from_the_leaving_atom": 109}, {"atoms": "Ge2–Si3", "group": "SiH₃", "length_ang": 2.403, "bond_order": 0.96, "charge": 0.43, "angle_from_the_leaving_atom": 112}, {"atoms": "Ge2–Si4", "group": "SiH₃", "length_ang": 2.397, "bond_order": 0.97, "charge": 0.44, "angle_from_the_leaving_atom": 112}], "imaginary_modes_counted_as_real_per_cm": ["50i"]}, {"point": "held point 1", "what": "No lower saddle was found for this part, in which Ge2–F6 forms. In its place this is the structure relaxed with Ge2–F6 held apart, from which DFT falls to the bonded side when it's let go.", "force_left_on_that_bond_eV_per_ang": 0.14, "free_energy_at_25_C_kJ_per_mol": {"ωB97M-V": 63.9, "PBE0-D3(BJ)": 68.6, "r²SCAN-D4": 63.1, "LC-ωPBE-D3(BJ)": 68.3, "ωB97M-V in C-PCM": 59.5}, "energy_without_thermal_terms_by_ωB97M-V_kJ_per_mol": -9.6, "centre": "Ge2", "centre's_charge": 0.31, "centre's_neighbours": [{"atoms": "Ge2–Si5", "group": "SiH₃, which leaves", "length_ang": 2.395, "bond_order": 0.97, "charge": 0.47}, {"atoms": "Ge2–O1", "group": "OH", "length_ang": 1.871, "bond_order": 0.69, "charge": -0.85, "hydrogen_bonds_accepted": 1, "angle_from_the_leaving_atom": 101}, {"atoms": "Ge2–Si3", "group": "SiH₃", "length_ang": 2.406, "bond_order": 0.97, "charge": 0.42, "angle_from_the_leaving_atom": 110}, {"atoms": "Ge2–Si4", "group": "SiH₃", "length_ang": 2.399, "bond_order": 0.96, "charge": 0.42, "angle_from_the_leaving_atom": 123}, {"atoms": "Ge2–F6", "group": "F", "length_ang": 3.365, "bond_order": 0, "charge": -0.8, "hydrogen_bonds_accepted": 1, "angle_from_the_leaving_atom": 59}]}, {"point": "intermediate 1", "what": "an adduct", "molecules": "GeSi₃H₁₀OF⁻ + 3 H₂O", "free_energy_at_25_C_kJ_per_mol": {"ωB97M-V": 34.5, "PBE0-D3(BJ)": 43.6, "r²SCAN-D4": 36.4, "LC-ωPBE-D3(BJ)": 40.5, "ωB97M-V in C-PCM": 32.6}, "energy_without_thermal_terms_by_ωB97M-V_kJ_per_mol": -27.6, "centre": "Ge2", "centre's_charge": 0.34, "centre's_neighbours": [{"atoms": "Ge2–Si5", "group": "SiH₃, which leaves", "length_ang": 2.386, "bond_order": 0.97, "charge": 0.44}, {"atoms": "Ge2–O1", "group": "OH", "length_ang": 1.958, "bond_order": 0.54, "charge": -0.84, "hydrogen_bonds_accepted": 2, "angle_from_the_leaving_atom": 101}, {"atoms": "Ge2–Si3", "group": "SiH₃", "length_ang": 2.384, "bond_order": 0.97, "charge": 0.45, "angle_from_the_leaving_atom": 117}, {"atoms": "Ge2–Si4", "group": "SiH₃", "length_ang": 2.382, "bond_order": 0.97, "charge": 0.44, "angle_from_the_leaving_atom": 117}, {"atoms": "Ge2–F6", "group": "F", "length_ang": 2.299, "bond_order": 0.18, "charge": -0.71, "hydrogen_bonds_accepted": 1, "angle_from_the_leaving_atom": 81}]}, {"point": "saddle 1", "what": "Between the two ends of its descents, Ge2–Si5 breaks.", "unstable_mode_per_cm": "47i", "that_mode_mostly_changes": ["Ge2–Si5"], "free_energy_at_25_C_kJ_per_mol": {"ωB97M-V": 140.4, "PBE0-D3(BJ)": 145.3, "r²SCAN-D4": 140.8, "LC-ωPBE-D3(BJ)": 160.3, "ωB97M-V in C-PCM": 136.0}, "energy_without_thermal_terms_by_ωB97M-V_kJ_per_mol": 73.4, "centre": "Ge2", "centre's_charge": 0.81, "centre's_neighbours": [{"atoms": "Ge2–Si5", "group": "SiH₃, which leaves", "length_ang": 3.247, "bond_order": 0.22, "charge": -0.22}, {"atoms": "Ge2–O1", "group": "OH", "length_ang": 1.885, "bond_order": 0.64, "charge": -0.86, "hydrogen_bonds_accepted": 1, "angle_from_the_leaving_atom": 175}, {"atoms": "Ge2–Si3", "group": "SiH₃", "length_ang": 2.391, "bond_order": 0.95, "charge": 0.43, "angle_from_the_leaving_atom": 78}, {"atoms": "Ge2–Si4", "group": "SiH₃", "length_ang": 2.394, "bond_order": 0.94, "charge": 0.42, "angle_from_the_leaving_atom": 78}, {"atoms": "Ge2–F6", "group": "F", "length_ang": 1.827, "bond_order": 0.56, "charge": -0.61, "hydrogen_bonds_accepted": 0, "angle_from_the_leaving_atom": 81}]}, {"point": "intermediate 2", "what": "an intermediate with the bond broken and a new group on the centre", "molecules": "GeSi₂H₇OF + SiH₃⁻ + 3 H₂O", "free_energy_at_25_C_kJ_per_mol": {"ωB97M-V": 131.5, "PBE0-D3(BJ)": 133.7, "r²SCAN-D4": 129.9, "LC-ωPBE-D3(BJ)": 151.4, "ωB97M-V in C-PCM": 122.2}, "energy_without_thermal_terms_by_ωB97M-V_kJ_per_mol": 64.7, "centre": "Ge2", "centre's_charge": 0.85, "centre's_neighbours": [{"atoms": "Ge2–Si5", "group": "SiH₃, which leaves", "length_ang": 3.538, "bond_order": 0.13, "charge": -0.27}, {"atoms": "Ge2–O1", "group": "OH", "length_ang": 1.821, "bond_order": 0.77, "charge": -0.86, "hydrogen_bonds_accepted": 1, "angle_from_the_leaving_atom": 104}, {"atoms": "Ge2–Si3", "group": "SiH₃", "length_ang": 2.391, "bond_order": 0.95, "charge": 0.43, "angle_from_the_leaving_atom": 70}, {"atoms": "Ge2–Si4", "group": "SiH₃", "length_ang": 2.397, "bond_order": 0.94, "charge": 0.41, "angle_from_the_leaving_atom": 71}, {"atoms": "Ge2–F6", "group": "F", "length_ang": 1.858, "bond_order": 0.52, "charge": -0.64, "hydrogen_bonds_accepted": 0, "angle_from_the_leaving_atom": 158}], "imaginary_modes_counted_as_real_per_cm": ["12i"]}, {"point": "saddle 2", "what": "Between the two ends of its descents, H10 moves from O1 to Si5.", "unstable_mode_per_cm": "1103i", "that_mode_mostly_changes": ["O1–H10", "Si5–H10"], "free_energy_at_25_C_kJ_per_mol": {"ωB97M-V": 142.2, "PBE0-D3(BJ)": 140.5, "r²SCAN-D4": 127.1, "LC-ωPBE-D3(BJ)": 157.7, "ωB97M-V in C-PCM": 134.7}, "energy_without_thermal_terms_by_ωB97M-V_kJ_per_mol": 89.6, "centre": "Ge2", "centre's_charge": 0.87, "centre's_neighbours": [{"atoms": "Ge2–Si5", "group": "SiH₃, which leaves", "length_ang": 4.07, "bond_order": 0, "charge": -0.01}, {"atoms": "Ge2–O1", "group": "OH", "length_ang": 1.781, "bond_order": 0.86, "charge": -0.88, "hydrogen_bonds_accepted": 2, "angle_from_the_leaving_atom": 45}, {"atoms": "Ge2–Si3", "group": "SiH₃", "length_ang": 2.41, "bond_order": 0.93, "charge": 0.41, "angle_from_the_leaving_atom": 69}, {"atoms": "Ge2–Si4", "group": "SiH₃", "length_ang": 2.405, "bond_order": 0.94, "charge": 0.42, "angle_from_the_leaving_atom": 150}, {"atoms": "Ge2–F6", "group": "F", "length_ang": 1.834, "bond_order": 0.55, "charge": -0.62, "hydrogen_bonds_accepted": 0, "angle_from_the_leaving_atom": 99}], "other_changing_bonds": [{"atoms": "O1–H10", "length_ang": 1.225, "bond_order": 0.4}, {"atoms": "Si5–H10", "length_ang": 1.853, "bond_order": 0.53}]}, {"point": "the products' complex", "molecules": "GeSi₂H₈O₂F⁻ + SiH₄ + 2 H₂O", "free_energy_at_25_C_kJ_per_mol": {"ωB97M-V": 26.8, "PBE0-D3(BJ)": 53.5, "r²SCAN-D4": 33.9, "LC-ωPBE-D3(BJ)": 42.7, "ωB97M-V in C-PCM": 22.5}, "energy_without_thermal_terms_by_ωB97M-V_kJ_per_mol": -35.9, "centre": "Ge2", "centre's_charge": 0.87, "centre's_neighbours": [{"atoms": "Ge2–Si5", "group": "SiH₄, which leaves", "length_ang": 4.08, "bond_order": 0, "charge": 0.58}, {"atoms": "Ge2–O1", "group": "OH", "length_ang": 1.847, "bond_order": 0.69, "charge": -0.86, "hydrogen_bonds_accepted": 1}, {"atoms": "Ge2–Si3", "group": "SiH₃", "length_ang": 2.388, "bond_order": 0.94, "charge": 0.41}, {"atoms": "Ge2–Si4", "group": "SiH₃", "length_ang": 2.392, "bond_order": 0.93, "charge": 0.4}, {"atoms": "Ge2–F6", "group": "F", "length_ang": 2.317, "bond_order": 0.18, "charge": -0.72, "hydrogen_bonds_accepted": 1}, {"atoms": "Ge2–O9", "group": "OH", "length_ang": 1.871, "bond_order": 0.65, "charge": -0.91, "hydrogen_bonds_accepted": 0}]}], "barrier": {"at_25_C_kJ_per_mol": {"ωB97M-V": 142.2, "PBE0-D3(BJ)": 145.3, "r²SCAN-D4": 140.8, "LC-ωPBE-D3(BJ)": 160.3, "ωB97M-V in C-PCM": 136.0}, "range_over_the_methods_kJ_per_mol": 24.3, "that_range_as_percent_of_ωB97M-V's_barrier": 17, "by_ωB97M-V_it_runs": "from the separate reactants to saddle 2", "its_parts_by_ωB97M-V_kJ_per_mol": {"energy_in_a_vacuum": 11.2, "the_continuum": 78.5, "zero_point_energy": -5.6, "thermal_enthalpy": -2.2, "minus_T_times_entropy": 60.3}, "the_same_rise_by_the_structures'_B3LYP-D4_kJ_per_mol": 146.8}, "rates": [{"celsius": 25, "barrier_by_ωB97M-V_kJ_per_mol": 142.2, "log10_of_the_rate_per_second_with_1_mol_per_L_of_etchant": {"ωB97M-V": -12.1, "PBE0-D3(BJ)": -12.7, "r²SCAN-D4": -11.9, "LC-ωPBE-D3(BJ)": -15.3, "ωB97M-V in C-PCM": -11.0}, "log10_of_the_dilute_rate_constant_from_the_separate_reactants_by_ωB97M-V_L_per_mol_s": -12.1}, {"celsius": 80, "barrier_by_ωB97M-V_kJ_per_mol": 153.0, "log10_of_the_rate_per_second_with_1_mol_per_L_of_etchant": {"ωB97M-V": -9.8, "PBE0-D3(BJ)": -10.2, "r²SCAN-D4": -9.6, "LC-ωPBE-D3(BJ)": -12.4, "ωB97M-V in C-PCM": -8.8}}], "another_path": {"mechanism": "direct: no adduct of the new group was found to lie on the path", "points": ["the reactants' complex", {"point": "held point 2", "what": "No lower saddle was found for this part, in which Ge2–F6 forms and Ge2–Si5 breaks. In its place this is the structure relaxed with Ge2–Si5 held apart, from which DFT falls to the bonded side when it's let go.", "force_left_on_that_bond_eV_per_ang": 0.09, "free_energy_at_25_C_kJ_per_mol": {"ωB97M-V": 142.1, "PBE0-D3(BJ)": 150.2, "r²SCAN-D4": 145.5, "LC-ωPBE-D3(BJ)": 166.0, "ωB97M-V in C-PCM": 140.6}, "energy_without_thermal_terms_by_ωB97M-V_kJ_per_mol": 81.5, "centre": "Ge2", "centre's_charge": 0.88, "centre's_neighbours": [{"atoms": "Ge2–Si5", "group": "SiH₃, which leaves", "length_ang": 4.707, "bond_order": 0, "charge": -0.33}, {"atoms": "Ge2–O1", "group": "OH", "length_ang": 1.804, "bond_order": 0.8, "charge": -0.85, "hydrogen_bonds_accepted": 1, "angle_from_the_leaving_atom": 88}, {"atoms": "Ge2–Si3", "group": "SiH₃", "length_ang": 2.404, "bond_order": 0.95, "charge": 0.45, "angle_from_the_leaving_atom": 87}, {"atoms": "Ge2–Si4", "group": "SiH₃", "length_ang": 2.416, "bond_order": 0.93, "charge": 0.41, "angle_from_the_leaving_atom": 59}, {"atoms": "Ge2–F6", "group": "F", "length_ang": 1.84, "bond_order": 0.55, "charge": -0.58, "hydrogen_bonds_accepted": 1, "angle_from_the_leaving_atom": 162}]}, "intermediate 2", "saddle 2", "the products' complex"], "barrier_at_25_C_kJ_per_mol": {"ωB97M-V": 142.2, "PBE0-D3(BJ)": 150.2, "r²SCAN-D4": 145.5, "LC-ωPBE-D3(BJ)": 166.0, "ωB97M-V in C-PCM": 140.6}}, "net_reaction": {"about": "That bond's reaction with the neutral reagent, between separate molecules in the continuum with no explicit water, each at 1 mol/L but for water, which is pure. Against eight measured equilibria, ωB97M-V's net reactions are 28 kJ/mol (109%) too favourable for the four in which HF replaces a borate's OH, and 6 (47%) off on average for the rest. Against the NBS tables (Wagman et al., J. Phys. Chem. Ref. Data 11, Suppl. 2, 1982), ωB97M-V in SMD hydrates a lone HF 14 kJ/mol (43%) too weakly, and a water 4 kJ/mol (16%) too strongly, which by itself makes the side with HF too high.", "smiles": "F + [OH][Ge]([SiH3])([SiH3])[SiH3] >> [OH][Ge]([F])([SiH3])[SiH3] + [SiH4]", "free_energy_at_25_C_kJ_per_mol": {"ωB97M-V": -57.8, "PBE0-D3(BJ)": -38.2, "r²SCAN-D4": -54.2, "LC-ωPBE-D3(BJ)": -46.3, "CCSD(T)": -46.0, "ωB97M-V in C-PCM": -57.6}, "energy_without_thermal_terms_by_ωB97M-V_kJ_per_mol": -49.3}, "other_saddles_or_held_points": {"about": "These are the structures' own B3LYP-D4 energies, with no thermal terms, above the reactants' complex. None is on the paths above.", "list": [{"between": ["the products' complex", "an intermediate with the bond broken and a new group on the centre"], "is_a_saddle": true, "energy_kJ_per_mol": 145.8, "changing_bonds_ang": ["Si–H 1.89", "O–H 1.20"]}, {"between": ["intermediate 2", "an intermediate with the bond broken and a new group on the centre"], "is_a_saddle": true, "energy_kJ_per_mol": 149.8, "changing_bonds_ang": ["Ge–O 2.96"]}, {"between": ["the reactants' complex", "the products' complex"], "is_a_saddle": true, "energy_kJ_per_mol": 169.1, "changing_bonds_ang": ["Ge–Si 3.66", "Ge–F 1.86", "Si–O 3.11", "Si–H 1.79", "O–H 1.32"]}]}, "starts_in_the_search": 8953, "series": ["Ge–SiH₃, with OH or SiH₃ on the centre, in which what changes is the number of SiH₃ groups on the centre", "Ge(OH)–SiH₃, with SiH₃ or GeH₃ on the centre, in which what changes is the number of GeH₃ groups on the centre", "M(OH) with three M′H₃ groups, one of which leaves, in which what changes is the elements M and M′", "Ge(SiH₃)₂(OH)–SiH₃ with each etchant"], "structures_ang": {"the separate cluster": ["O 1.787 0.954 -0.810", "Ge 0.280 0.121 -0.129", "Si 0.754 -2.191 -0.544", "Si 0.159 0.656 2.212", "Si -1.613 0.937 -1.366", "H 1.730 1.917 -0.717", "H 2.006 -2.586 0.151", "H -0.370 -3.017 -0.034", "H 0.911 -2.425 -2.002", "H 1.381 0.179 2.909", "H 0.044 2.127 2.390", "H -1.032 0.000 2.812", "H -1.741 2.407 -1.185", "H -2.851 0.278 -0.875", "H -1.443 0.642 -2.812"], "the reactants' complex": ["O 0.092 -0.423 -1.463", "Ge -1.150 0.255 -0.290", "Si -2.535 -1.563 0.456", "Si -2.364 1.816 -1.645", "Si 0.007 1.333 1.522", "F 1.940 -1.754 -0.255", "O 3.548 0.254 -0.004", "O 1.280 -2.814 2.016", "O 1.993 1.557 -1.971", "H 0.777 -0.981 -0.988", "H -1.748 -2.523 1.273", "H -3.100 -2.285 -0.714", "H -3.651 -1.035 1.283", "H -1.454 2.882 -2.137", "H -2.967 1.121 -2.813", "H -3.447 2.437 -0.840", "H 0.958 0.394 2.169", "H 0.755 2.519 1.033", "H -0.990 1.778 2.531", "H 3.418 0.615 0.885", "H 2.942 -0.542 -0.053", "H 0.314 -2.780 2.059", "H 1.510 -2.401 1.136", "H 2.620 1.231 -1.289", "H 1.253 0.911 -1.900"], "held point 1": ["O 1.952 0.450 1.464", "Ge 0.372 -0.467 1.059", "Si 0.015 -2.002 2.877", "Si 0.882 -1.654 -0.962", "Si -1.233 1.309 1.152", "F -2.691 -0.804 -0.294", "O 0.179 1.911 -2.501", "O -1.812 0.073 -2.426", "O 2.264 2.263 -0.651", "H 2.712 -0.150 1.519", "H -0.140 -1.258 4.155", "H -1.219 -2.794 2.631", "H 1.165 -2.936 3.008", "H 2.074 -2.496 -0.668", "H 1.228 -0.742 -2.077", "H -0.231 -2.548 -1.364", "H -0.530 2.404 1.886", "H -2.395 0.915 1.983", "H -1.660 1.861 -0.149", "H -0.297 2.753 -2.542", "H -0.535 1.222 -2.433", "H -2.167 -0.310 -1.532", "H -1.627 -0.693 -2.987", "H 1.504 2.066 -1.242", "H 2.189 1.627 0.094"], "intermediate 1": ["O 1.671 -0.338 0.928", "Ge 0.264 -0.129 -0.417", "Si 0.822 -1.852 -1.966", "Si -1.589 -0.527 1.025", "Si 0.614 2.128 -1.107", "F -1.476 0.061 -1.907", "O 1.241 1.472 2.900", "O 1.463 -2.834 1.962", "O -3.279 1.896 -1.913", "H 2.554 -0.206 0.550", "H 2.102 -2.524 -1.606", "H 0.970 -1.297 -3.337", "H -0.244 -2.888 -1.993", "H -2.374 -1.695 0.546", "H -2.481 0.660 1.053", "H -1.161 -0.808 2.424", "H 1.837 2.709 -0.486", "H -0.545 2.972 -0.711", "H 0.766 2.210 -2.583", "H 0.571 1.058 3.464", "H 1.420 0.798 2.193", "H 0.780 -2.754 2.644", "H 1.563 -1.914 1.602", "H -2.569 1.189 -1.897", "H -2.918 2.613 -1.372"], "saddle 1": ["O -0.923 1.742 1.854", "Ge 0.282 0.466 1.169", "Si -1.115 -1.473 1.227", "Si 1.646 1.619 -0.426", "Si 2.318 -1.882 0.228", "F 1.322 0.373 2.668", "O -1.599 1.039 -2.237", "O 0.097 -1.230 -2.368", "O -3.032 1.575 0.132", "H -0.549 2.637 1.887", "H -2.402 -1.150 1.904", "H -1.397 -1.959 -0.141", "H -0.417 -2.517 2.016", "H 1.237 3.051 -0.492", "H 1.549 1.021 -1.772", "H 3.043 1.552 0.069", "H 2.809 -2.149 1.638", "H 3.655 -1.596 -0.439", "H 2.142 -3.324 -0.227", "H -1.048 0.231 -2.168", "H -3.442 2.439 -0.023", "H 0.648 -1.309 -1.556", "H -0.442 -2.036 -2.364", "H -2.064 1.139 -1.378", "H -2.318 1.741 0.799"], "intermediate 2": ["O 1.020 -1.246 -1.078", "Ge 1.279 0.541 -0.842", "Si 2.988 0.744 0.818", "Si -0.744 1.780 -1.184", "Si -0.187 1.206 2.308", "F 2.190 0.896 -2.422", "O -1.242 -1.624 -2.561", "O -0.306 -2.039 1.206", "O -2.657 -1.930 -0.227", "H 0.256 -1.419 -1.687", "H 4.313 0.773 0.136", "H 2.945 -0.434 1.714", "H 2.825 2.001 1.583", "H -1.917 0.994 -0.740", "H -0.669 3.065 -0.451", "H -0.880 2.070 -2.639", "H 0.365 0.956 3.707", "H 0.114 2.692 2.230", "H -1.663 1.308 2.680", "H -1.833 -1.765 -1.778", "H -1.278 -2.454 -3.060", "H -0.253 -1.117 1.558", "H 0.252 -1.952 0.397", "H -3.057 -1.070 -0.029", "H -1.859 -1.976 0.360"], "saddle 2": ["O -0.600 0.072 0.033", "Ge 0.811 -0.961 0.367", "Si 0.867 -1.660 2.673", "Si 2.725 -0.131 -0.829", "Si -2.781 -0.320 2.169", "F 0.416 -2.516 -0.520", "O 0.279 2.233 -3.257", "O 0.124 2.702 -0.440", "O -1.334 0.135 -2.553", "H -1.480 -0.068 0.874", "H 0.852 -0.464 3.550", "H 2.117 -2.428 2.906", "H -0.303 -2.525 2.962", "H 3.218 1.102 -0.168", "H 3.793 -1.163 -0.821", "H 2.324 0.167 -2.226", "H -2.373 -0.132 3.614", "H -3.410 -1.695 2.226", "H -4.012 0.558 2.101", "H -0.276 1.430 -3.092", "H 1.168 1.886 -3.424", "H 0.230 2.663 -1.414", "H -0.153 1.783 -0.207", "H -1.115 -0.728 -2.935", "H -1.084 0.062 -1.589"], "the products' complex": ["O 0.565 -1.857 -1.101", "Ge 0.431 -0.199 -0.299", "Si -1.056 -0.038 1.563", "Si 0.668 1.547 -1.916", "Si 2.109 2.855 1.822", "F -1.620 -0.279 -1.375", "O -1.018 -3.810 0.193", "O -3.126 -2.310 -0.917", "O 2.061 -0.322 0.612", "H -0.133 -1.886 -1.776", "H -1.999 -1.181 1.603", "H -1.832 1.223 1.441", "H -0.313 0.003 2.853", "H 2.013 2.182 -1.854", "H -0.349 2.603 -1.679", "H 0.483 0.993 -3.282", "H 2.187 1.927 2.974", "H 3.259 2.648 0.912", "H 2.135 4.253 2.326", "H -0.317 -3.211 -0.143", "H -1.833 -3.384 -0.156", "H -2.561 -1.504 -1.123", "H -3.408 -2.648 -1.780", "H 2.818 -0.249 0.012", "H 0.838 2.644 1.089"], "held point 2": ["O 0.966 -1.566 -0.022", "Ge 1.190 0.192 -0.358", "Si 2.766 1.000 1.267", "Si -0.883 1.269 -0.974", "Si -2.151 1.071 2.839", "F 2.136 0.138 -1.935", "O -0.796 -2.519 -1.863", "O -0.123 -1.699 2.612", "O 0.507 -1.103 -3.833", "H 0.290 -1.965 -0.633", "H 3.806 -0.037 1.471", "H 2.041 1.270 2.530", "H 3.371 2.249 0.744", "H -0.746 1.734 -2.377", "H -1.987 0.289 -0.865", "H -1.108 2.426 -0.078", "H -1.592 2.493 2.937", "H -3.323 1.414 1.918", "H -2.946 1.116 4.148", "H -0.424 -2.011 -2.626", "H -1.671 -2.134 -1.705", "H 0.248 -1.706 1.704", "H -0.700 -0.888 2.632", "H -0.025 -0.409 -4.252", "H 1.154 -0.621 -3.281"]}, "run_times": ["search by a learned potential (OrbMol-v2) plus a model of solvation (25 atoms): 693 s on 32 vCPUs (AMD EPYC).", "convergence of saddles, with the descents to their ends, by B3LYP-D4 in C-PCM water, in PySCF, 7 runs (25 atoms): 391 to 1,150 s each on 8 vCPUs (AMD EPYC).", "relaxation of the lowest candidates by B3LYP-D4 in C-PCM water, in PySCF, 4 runs (25 atoms): 432 to 608 s each on 8 vCPUs (AMD EPYC, Intel Xeon).", "vibrations by B3LYP-D4 in C-PCM water, in PySCF, 9 runs (15 to 25 atoms): 193 to 858 s each on 16 vCPUs (AMD EPYC, Intel Xeon).", "search by a learned potential (OrbMol-v2) plus a model of solvation, 3 runs (10 to 15 atoms): 20 to 170 s each on 16 vCPUs (AMD EPYC, Intel Xeon).", "relaxation of the lowest candidates by B3LYP-D4 in C-PCM water, in PySCF, 5 runs (2 to 15 atoms): 12 to 149 s each on 4 vCPUs (AMD EPYC, Intel Xeon).", "vibrations by B3LYP-D4 in C-PCM water, in PySCF, 4 runs (2 to 12 atoms): 7 to 341 s each on 4 vCPUs (AMD EPYC, Intel Xeon).", "search by a learned potential (OrbMol-v2) plus a model of solvation, 2 runs (2 to 5 atoms): 11 to 16 s each on 4 vCPUs (AMD EPYC).", "def2-TZVPD single points in PySCF, in four functionals in SMD water, and in ωB97M-V also in C-PCM and a vacuum, 13 runs (2 to 25 atoms): 11 to 1,148 s each on 4 vCPUs (AMD EPYC, Intel Xeon)."]}